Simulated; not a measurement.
{"formula": "Zr3NiPt2Zn2Al", "space_group": "Amm2", "property": "plasma frequency and Fermi velocity", "method": {"name": "r²SCAN", "program": "The DFT code and BoltzTraP2 26.3.1", "known_error": "In our tests on 28 metals, its plasma frequencies missed the measured ones by 13% in the median and were mostly too high, most of all in the magnets Fe and FeSn, at 1.7 and 2.6 times the measured."}, "notes": ["BoltzTraP2 interpolated the bands from 580 irreducible k-points. The sums over the Fermi surface are at 300 K, without spin–orbit coupling. The plasma frequency is Drude's, unscreened. All electrons are taken to have one mean free path λ, which isn't calculated. Correlations that make electrons heavier are left out."], "values": {"plasma_frequency_eV": 3.42, "rms_fermi_velocity_1e5_m_per_s": 3.65, "resistivity_times_mean_free_path_1e-16_ohm_m2": 17.6, "lowest_plasma_frequency_eV": 1.89, "highest_plasma_frequency_eV": 5.1, "resistivity_times_mean_free_path_along_best_axis_1e-16_ohm_m2": 9.08, "resistivity_times_mean_free_path_along_worst_axis_1e-16_ohm_m2": 41.9}, "structure": {"cell": {"a": 3.495, "b": 12.347, "c": 7.035}, "sites": [["Zr", "2a", 0, 0, 0], ["Zr", "4d", 0, 0.2016, 0.4145], ["Ni", "2a", 0, 0, 0.6062], ["Pt", "4e", 0.5, 0.1632, 0.1149], ["Zn", "4e", 0.5, 0.1263, 0.7334], ["Al", "2b", 0.5, 0, 0.3684]], "relaxed_in": "r²SCAN", "starting_structure": "a calculated one from the Open Quantum Materials Database"}, "ground_state": {"method": "r²SCAN", "program": "dft", "energy_above_hull_meV_per_atom": 4, "magnetic_order": "none"}, "notes_on_the_results": {"notes": ["The plasma frequency is 5.10 eV along a, 2.34 along b and 1.89 along c, with a root mean square of 3.42. On their own k-mesh, these sums have 0.57 states per eV and atom at the Fermi level.", "The resistivity times λ is 9.08 × 10⁻¹⁶ Ω m² along a, 27.3 along b and 41.9 along c, with a harmonic mean of 17.6."]}, "run_times": {"this_property": ["r²SCAN single point with band energies (9 atoms, 288 k-points, bands at 100 k-points): 30 s on 4 vCPUs (AMD EPYC).", "r²SCAN single point with band energies, 4 runs (9 atoms, 288 k-points): from 15 s to 23 s (both of those: bands at 320 k-points) on 16 vCPUs (AMD EPYC), summing to 71 s.", "BoltzTraP2, band interpolation and Boltzmann transport, 3 runs (9 atoms, 6 bands): from 3 s (100 irreducible k-points) to 6 s (580 irreducible k-points) on 4 vCPUs (AMD EPYC), summing to 13 s.", "Together these used 22 vCPU-minutes."]}}